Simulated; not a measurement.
{"subject": "Segregation of H to the coincidence interface of Ir(111) with O-terminated α-quartz SiO2(0001)", "series": ["Guests at the coincidence interface of Ir(111) with O-terminated α-quartz SiO2(0001), in which the guest changes", "H at the interfaces of Ir (fcc), in which the other material or the faces that meet changes"], "method": "Plane-wave PAW r²SCAN, at a cutoff of 570 eV, with no spin–orbit coupling, zero-point energy or entropy. The periodic cell has 146 sites and one guest for every 0.83 nm² of the interface, 9.8 Å from its images. Its size is fixed, and its second interface, whose atoms are held, is 12.7 Å away across the Ir. The learned potential PET-MAD proposed forms at the interface from 112 starts. r²SCAN relaxed 6 of those forms, mostly the likeliest to be lowest. The perfect crystal, in a cell of 108 sites, was searched likewise. The starts had the guest both on sites and in holes, and an atom that it replaces goes to the perfect crystal. A guest beside a vacancy wasn't tried, and a large one may lie lower there. Nor was it tried on the sites of the SiO2 or inside that, where it may lie lower. Relaxations ran to 0.015 eV/Å, looser than the program's default, on 6 k-points with a Gaussian smearing of 0.25 eV. Each energy is a single point on 31 k-points, at a smearing of 0.15 eV, with a search for lower electronic states, extrapolated to no smearing. In those the program solves a few k-points and interpolates to the rest, which isn't its default, and the search's trials take a coarser mesh. The other cells' meshes are about as dense. The other methods are such single points on r²SCAN's lowest structures, scaled to their own volume of Ir: PBEsol (510 eV, lengths × 0.9959) and RPBE (510 eV, lengths × 1.011). Neighbours are an element's atoms up to 1.25 times as far as its nearest. A segregation energy is a form's energy less that of the guest's lowest form in the perfect crystal, so a negative one means that the interface binds it. Whether the guest would dissolve or precipitate isn't tested.", "known_errors": "In our tests on 6 cases at interfaces, twice the area moved the lowest segregation energy by 0.04 eV on average (8% of the mean size, and at most 0.11 eV), and the change in the work of separation by 0.07 eV on average (8% of the mean size, and at most 0.18 eV). Harder searches on other potentials found a form over 0.05 eV lower, in the bulk or at the interface, in none of 20 random cases, and on the faces in 4 of 20. None of those tests had a compound wire or SiO2. ", "lab_check": "Too few measurements could be compared to pass or fail our segregation energies at interfaces. Against the only one, a loosely measured enthalpy at Al's interface with Al₂O₃, r²SCAN bound the guest too weakly, by 57% of the measured size.", "clean_interface": {"method": "r²SCAN", "surface_cells_of_wire_and_partner": [13, 4], "angle_between_their_shortest_lattice_vectors_deg": 13.9, "wire_strain_percent": 0, "partner_principal_strains_percent": [-0.4, -0.4], "wire_thickness_A": 12.7, "partner_thickness_A": 11.1, "wire_atoms_in_a_full_layer": 13, "wire_atoms_added_at_the_interface": 0, "wires_outer_layers": [{"atoms": 13, "spacing_from_the_partners_first_layer_A": 1.86}], "pairs_across_the_interface": {"Ir-O": {"shortest_A": 1.94, "within_2.48_A": {"pairs_per_nm2": 14.4, "mean_A": 2.1}}, "Ir-Si": {"shortest_A": 3.01, "within_3.02_A": {"pairs_per_nm2": 1.2, "mean_A": 3.01}}}, "work_of_parting_one_layer_within_the_wire_J_m2": 5.17, "bonds_that_the_partners_bare_face_formed_A": {"O-O": [1.6, 1.61, 1.61, 1.61]}, "partner": "Every layer of it has distorted, by 0.25 to 0.74 Å.", "found_by": "learned potentials' searches over translations and the number of the wire's atoms, with the lowest forms relaxed in r²SCAN. The orientation and termination were chosen, and the interface was kept sharp."}, "in_the_perfect_crystal": [{"form": "interstitial", "r²SCAN": {"nearest_site_of_the_clean_cell_A": 1.92, "guest_to_neighbours_A": {"Ir": [1.96, 1.96, 1.97, 1.97, 1.97, 1.97]}, "guest_Voronoi_volume_A3": 7.6, "largest_move_of_the_host_A": 0.05, "guest_Bader_charge_e": -0.02}}, {"form": "interstitial", "r²SCAN": {"nearest_site_of_the_clean_cell_A": 1.66, "guest_to_neighbours_A": {"Ir": [1.77, 1.77, 1.77, 1.77]}, "guest_Voronoi_volume_A3": 8.7, "largest_move_of_the_host_A": 0.1, "guest_Bader_charge_e": -0.19, "above_the_lowest_eV": 0.16}}], "at_the_interface": [{"form": "interstitial, 1.4 Å from the plane, towards the SiO2", "such_places_per_nm2": 1.2, "r²SCAN": {"nearest_site_of_the_clean_cell_A": 1.13, "guest_to_neighbours_A": {"O": [1.02]}, "guest_Voronoi_volume_A3": 11.1, "largest_move_of_the_host_A": 0.14, "guest_Bader_charge_e": 0.68, "segregation_energy_eV": -2.37}}, {"form": "interstitial, 1.4 Å from the plane, towards the SiO2", "such_places_per_nm2": 1.2, "r²SCAN": {"nearest_site_of_the_clean_cell_A": 1.15, "guest_to_neighbours_A": {"O": [1.03]}, "guest_Voronoi_volume_A3": 11.1, "largest_move_of_the_host_A": 0.37, "guest_Bader_charge_e": 0.68, "segregation_energy_eV": -2.29}}, {"form": "interstitial, 1.3 Å from the plane, towards the SiO2", "such_places_per_nm2": 1.2, "r²SCAN": {"nearest_site_of_the_clean_cell_A": 1.02, "guest_to_neighbours_A": {"O": [1.07, 1.34]}, "guest_Voronoi_volume_A3": 10.4, "largest_move_of_the_host_A": 1.02, "guest_Bader_charge_e": 0.67, "segregation_energy_eV": -2.01}}, {"form": "interstitial, 0.6 Å from the plane, towards the SiO2", "such_places_per_nm2": 1.2, "r²SCAN": {"nearest_site_of_the_clean_cell_A": 1.56, "guest_to_neighbours_A": {"Ir": [1.57], "O": [2.13, 2.58]}, "guest_Voronoi_volume_A3": 12.4, "largest_move_of_the_host_A": 0.3, "guest_Bader_charge_e": 0.0, "segregation_energy_eV": -1.39}}, {"form": "off its site, 0.4 Å from the plane, with one Ir site left empty 1.5 Å away", "such_places_per_nm2": 1.2, "r²SCAN": {"site_without_the_guest": {"neighbours": "1 O at a mean 2.06 Å and 9 Ir at a mean 2.70 Å", "Voronoi_volume_A3": 13.9}, "guest_off_that_site_A": 1.52, "guest_to_neighbours_A": {"Ir": [1.71, 1.8]}, "guest_Voronoi_volume_A3": 13.3, "largest_move_of_the_host_A": 0.67, "guest_Bader_charge_e": -0.11, "segregation_energy_eV": -1.17}}], "lowest_form": {"segregation_energy_eV": {"r²SCAN": -2.37, "PBEsol": -2.14, "RPBE": -2.08}, "agreement": "The methods agree on the sign. In r²SCAN, PBEsol and RPBE the interface binds the guest. They span 0.29 eV, or 12% of the largest."}, "cohesion": {"method": "The cell is parted between its two materials by 13 Å of vacuum, with a dipole correction, and relaxed. The change in the work of separation is the guest's energy on the faces less that in its lowest form at the interface (Rice and Wang's measure), so a positive one strengthens it and a negative one embrittles it. This is ideal brittle parting, with no plasticity, and it matters only as far as the guest gathers there. r²SCAN relaxed 3 forms on the faces, all but one from the potential. The two materials stay joined at the cell's second interface.", "lab_check": "This sort missed its lab check, of the sign of a guest's effect on adhesion. With the guest in the lowest form that counted on either face, r²SCAN (in some cases r²SCAN+rVV10) had the right sign in 12 of 13 cases where it lowers a measured adhesion, and in 6 of 11 where it raises one (3 of 11 before we found values on oxides' faces unsound, and stopped counting them). With the guest kept on the wire's face those were 9 of 13 and 9 of 11. Most of the measurements are loose, and a bare face can be far more reactive than a real one.", "doubts": ["The bare oxygen-rich face is far more reactive than a real one, and the lowest way of pairing its oxygens wasn't searched for.", "Some of these results are doubtful; see the notes after them."], "with_the_guest_on_the_face_of_the_wire": {"form": "added, 1.7 Å beyond the outermost plane of the face of Ir", "r²SCAN": {"guest_to_neighbours_A": {"Ir": [1.58]}, "largest_move_of_the_host_A": 0.09, "guest_Bader_charge_e": -0.06, "change_in_work_function_eV": -0.03, "segregation_energy_eV": -1.66}, "change_in_work_of_separation_eV_per_guest": {"r²SCAN": 0.71, "PBEsol": 0.68, "RPBE": 0.57}, "at_this_coverage": {"r²SCAN": {"J_m2": 0.14, "percent_of_the_clean_work": 3.9}}, "agreement": "The methods agree on the sign. In r²SCAN, PBEsol and RPBE it raises the work of this parting, which may not be the easiest. They span 0.14 eV, or 20% of the largest."}, "with_the_guest_on_the_face_of_the_other_material": "No value is given. That parting may be the easier one.", "notes_on_the_results": {"doubts": ["So its faces are metastable, and the value of a guest that disturbs them is unsure by up to about 3.6 eV."]}}, "structure": {"about": "The lowest form at the interface, relaxed in r²SCAN, in Å, from the guest outwards. The interface is normal to z.", "cell": [[9.515, 2.354, 0.0], [-6.797, 7.063, 0.0], [0.9, 0.048, 23.887]], "atoms": "H 0.00 0.00 0.00; O 0.49 -0.86 -0.25; O -0.81 1.29 -0.30; Si 1.50 -1.85 0.61; Ir 0.51 -0.94 -2.34; Ir -0.82 1.38 -2.31; O -1.75 -1.95 1.31; Si -1.77 2.32 0.53; O 1.57 2.15 1.42; O 0.76 -2.28 1.97; O 2.79 -0.97 1.01; O 0.19 0.65 3.05; Ir 1.94 1.37 -2.35; Si 0.40 2.16 2.52; Ir -2.27 -0.91 -2.35; O -0.98 2.70 1.89; O 3.14 1.47 -0.52; Si -0.76 -2.49 2.46; O -3.12 1.52 0.95; O -3.40 -1.05 -0.52; O 1.78 -3.15 -0.28; Si -3.01 -2.37 0.40; Si 2.68 2.76 0.43; Ir -0.91 -3.26 -2.37; Ir 3.26 -0.97 -2.39; O -1.00 -1.60 3.77; O -2.08 3.66 -0.30; Si -0.40 -0.20 4.30; O -2.50 -3.52 -0.64; O 2.05 3.86 -0.61; Ir 1.88 -3.28 -2.27; Ir 0.56 3.74 -2.37; Ir -3.60 1.43 -2.37; Ir -0.87 -0.18 -4.47; Si 3.95 -0.85 2.12; O 3.72 0.41 3.11; Ir 1.87 -0.19 -4.52; Ir -2.20 3.73 -2.28; Si -4.27 1.35 2.07; O 0.78 3.13 3.74; Ir 0.52 2.15 -4.46; O -4.04 0.02 2.96; O -1.03 -4.03 2.81; Ir 0.50 -2.54 -4.47; O -1.61 0.60 5.01; O 0.81 -0.51 5.32; Ir -4.93 -0.90 -2.07; O 3.96 -2.20 3.01; Ir -2.20 2.18 -4.50; O 5.33 -0.59 1.33; Ir -2.21 -2.52 -4.55; Ir -3.59 -0.18 -4.51; O -4.24 2.62 3.07; O -5.67 1.12 1.28; Ir 3.27 2.18 -4.50; Ir 3.23 -2.56 -4.47; O 2.24 -2.72 5.00; O -2.21 3.12 4.80; Si 3.33 -3.33 3.97; Si 4.60 1.47 3.98; Si 1.17 4.63 4.15; Si -1.60 2.01 5.81; Ir 4.60 -0.18 -4.51; O 3.57 2.34 4.85; Ir 5.95 -1.00 -2.39; Si 1.62 -1.68 6.08; O -3.90 -1.62 4.97; O -0.07 2.20 6.28; Ir 0.52 0.62 -6.72; Ir -6.31 1.49 -2.36; Ir -0.84 -1.74 -6.71; Ir -4.93 2.19 -4.48; Ir -2.20 0.62 -6.72; O -1.83 -2.22 6.50; Ir 1.87 -1.74 -6.72; Ir -0.85 2.96 -6.71; O 2.83 -0.95 6.84; Ir 3.23 0.62 -6.74; O 0.66 -2.41 7.15; Ir 1.88 2.97 -6.72; Ir -3.57 -1.74 -6.71; O -2.50 1.99 7.13; Ir 0.52 -4.10 -6.71; Ir 5.95 -2.57 -4.49; Si 0.84 2.18 7.64; O 2.30 2.71 7.18; Ir -3.55 2.98 -6.72; Si -0.85 -2.52 7.73; Ir -2.21 -4.10 -6.73; Ir 4.59 -1.73 -6.71; Ir -4.92 0.61 -6.70; O 6.71 -1.63 4.74; O -5.04 1.72 6.63; O 1.04 0.79 8.46; Si 6.37 -0.44 5.77; Si -6.36 1.05 6.00; Si 4.10 -0.74 7.78; O 5.41 -1.03 6.91; Si -3.94 1.77 7.79; Ir 0.52 -0.96 -8.95; O -1.13 -1.34 8.89; Ir -0.84 1.40 -8.94; Ir -7.65 2.19 -4.56; O 0.02 3.19 8.62; O -7.20 2.23 5.28; Ir 1.87 1.39 -8.94; Ir -2.20 -0.96 -8.93; O -1.13 -3.92 8.49; O -3.89 0.42 8.66; O 4.10 0.67 8.56; Ir 3.23 -0.96 -8.94; Ir -0.85 -3.32 -8.96; Ir 0.52 3.74 -8.93; Ir 1.88 -3.31 -8.92; Ir -3.56 1.40 -8.95; Ir -2.20 3.75 -8.95; O 4.13 -1.90 8.95; O -4.18 3.03 8.83; Ir -4.93 -0.96 -8.96; Ir 1.38 0.70 10.45; Ir 0.07 -1.68 10.57; Ir -1.30 0.69 10.62; Ir 5.96 -0.95 -8.96; Ir 0.04 3.05 10.54; Ir -6.28 1.41 -8.94; Ir -2.60 -1.71 10.57; Ir 2.79 -1.69 10.58; Ir -0.82 -0.15 -11.14; Ir -1.26 -4.05 10.49; Ir 4.11 0.69 10.53; Ir -2.71 2.96 10.59; Ir -4.01 0.60 10.61; Ir 2.79 3.03 10.59; Ir 1.87 -0.15 -11.21; Ir 1.44 -4.08 10.54; Ir 0.50 2.20 -11.18; Ir 0.51 -2.51 -11.19; Ir -2.20 -2.53 -11.14; Ir -2.20 2.21 -11.20; Ir -3.56 -0.17 -11.13; Ir 3.22 2.18 -11.16; Ir 3.24 -2.52 -11.10; Ir 5.45 -1.70 10.57; Ir 4.60 -0.15 -11.21; Ir -4.93 2.17 -11.12; Ir 5.96 -2.51 -11.21; Ir -7.64 2.21 -11.19"}, "run_times": ["relaxations with the learned potential PET-MAD, which propose the guest's sites, 4 runs (108 to 146 atoms): 157 to 1,467 s each on 16 vCPUs (AMD EPYC).", "r²SCAN relaxation, 4 runs (108 to 109 atoms): 135 to 342 s each on 8 vCPUs (AMD EPYC).", "r²SCAN single point, with a search for lower electronic states, in the DFT code, 6 runs (108 to 147 atoms): 302 to 1,285 s each on 16 vCPUs (AMD EPYC).", "r²SCAN single point, with a search for lower electronic states, in the DFT code, 3 runs (109 to 147 atoms): 42 to 75 s each on one H100.", "PBEsol stresses of the perfect crystal, for its lattice, in the DFT code (1 atoms): 5 s on 16 vCPUs (AMD EPYC).", "PBEsol single point, with a search for lower electronic states, in the DFT code (109 atoms): 152 s on 16 vCPUs (Intel Xeon).", "PBEsol single point, with a search for lower electronic states, in the DFT code, 4 runs (108 to 147 atoms): 22 to 30 s each on one H200.", "RPBE stresses of the perfect crystal, for its lattice, in the DFT code (1 atoms): 5 s on 16 vCPUs (AMD EPYC).", "RPBE single point, with a search for lower electronic states, in the DFT code (109 atoms): 117 s on 16 vCPUs (AMD EPYC).", "RPBE single point, with a search for lower electronic states, in the DFT code, 4 runs (108 to 147 atoms): 26 to 38 s each on one H100.", "r²SCAN relaxation, 3 runs (146 to 147 atoms): 18 to 27 s each on one H100.", "r²SCAN relaxation, 12 runs (146 to 147 atoms): 17 to 29 s each on one H200.", "r²SCAN single point, with a search for lower electronic states, in the DFT code, 3 runs (146 to 147 atoms): 61 to 72 s each on one H200.", "r²SCAN relaxation (146 atoms): 321 s on 16 vCPUs (AMD EPYC).", "RPBE single point, with a search for lower electronic states, in the DFT code (147 atoms): 24 s on one H200.", "PBEsol single point, with a search for lower electronic states, in the DFT code (147 atoms): 32 s on one H100."]}